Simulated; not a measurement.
{"film": "amorphous In–Zn oxide (In:Zn = 1:5)", "defect": "two H in an oxygen vacancy", "method": "Plane-wave PAW DFT in VASP 6.6.1, with the potentials In_d, Ga_d_GW, Zn, O and H, at 450 eV, in a periodic amorphous cell of about 72 metal atoms, made self-consistent at the one k-point (¼, ¼, ¼). Each run begins with a rough one in PBEsol, which in a charged cell gives a BRMIX warning, as it starts from neutral atoms. Every run is a single point at a structure that r²SCAN relaxed in our DFT code, in a cell that a learned potential had quenched. A defect's structure is a minimum from a search about one site. It needn't be the lowest there, nor its charge the stable one. The cell has one defect for about 100 O, and a uniform background cancels any charge. Its O are matched to the perfect film's by the least movement, which also names any vacant site, and a distance from the defect is from the nearest of that site and its H. r²SCAN and LAK are meta-GGAs, and HSE06 is a screened hybrid. A shift is a core electron's binding energy, as XPS sees it, less its element's mean in the perfect cell. An initial-state shift has no hole, and is that of the depth of r²SCAN's 1s level, for the metals too. A shift with the hole comes from the cost in total energy of taking an electron from one atom's O 1s, In 3d, Ga 2p or Zn 2p shell and out of the cell, while the valence electrons relax, without spin, and the atoms and the other core electrons are held. That cost less the 1s level's depth is set against its mean over eight O, or two atoms of that metal, drawn at random from the perfect cell, and the difference is added to the initial-state shift. A defect's cell is aligned with the perfect one on the levels of the half of the atoms that lie furthest from the defect. The atoms described are any hydroxyl's O, the nearest metal to any H on metal and, where electrons are trapped, the nearby metal or pair of metals whose spheres gain most s electrons in r²SCAN. Beside an H, those must also match the metals that hold the electrons in our DFT code. If that leaves no O or no metal, the most changed one is added, which is that within 4 Å whose 1s level the defect moves most, up or down. In, Ga and Zn count as bonded to O within 2.65, 2.35 and 2.5 Å, and to H within 2.45, 2.2 and 2.25, and H to O within 1.3. Sites with no such form, which can be most of them, give no value. Two sites that lead to one form count once, and a quantity is over those that have it in all its methods.", "film's_making": "The film is modelled by 6 cubic, periodic and stoichiometric cells of 150 atoms, with no surface and no hydrogen of their own. A learned potential cooled each from a melt, at 30 K/ps from 1,900 to 700 K, at no pressure. Most compositions were cooled more slowly, but those like this one then tend to crystallise. 2 more of this film's cells were dropped for beginning to crystallise. r²SCAN relaxed the cells to zero pressure, though a cube keeps a shear stress of about 1 GPa, and aged them: it put a vacancy (neutral, and +2) or a proton at each O, or a hydride beside each metal atom, relaxed, undid that and relaxed again, and kept any form that was over 0.04 eV lower with no O–O or metal–metal bond. A wider search can still find lower ones. A sputtered or ALD film isn't made so, and its structure may differ.", "known_errors": "An initial-state shift can have the wrong sign beside a defect: in our first 450 or so defects, r²SCAN's hole added 0.4 to 1.0 eV at a hydroxyl, and took 0.3 to 1.0 eV from a metal with trapped electrons, 0.2 ± 0.1 from a hydride's metal and 0.1 ± 0.2 from an O beside a vacancy. Beside a charged defect that was alone, with no free carriers, the shifts would be roughly 0.2 eV higher for each positive charge and lower for each negative one, which can be 100% of them, and that isn't added. The few drawn atoms leave the zero of the shifts with a hole unsure by about 0.04 eV, or 8% of a shift of 0.5 eV. In five defects' cells, a cutoff of 600 eV or four k-points moved r²SCAN's shifts by at most 0.01 eV, or 2% of their mean size. Between gases, such shifts were within about 5% of those of PySCF with all electrons, though each metal had only two or three gases. No larger cell was tried, and no second code has repeated a film.", "lab_check": "Against hydroxyls' measured O 1s shifts in eight crystalline hydroxides and oxyhydroxides, r²SCAN's were 14% (0.16 eV) off on average, mostly too small, which passes our bar of 25%. LAK's and HSE06's were 12% off. In amorphous InGaZnO₄, ZnGa₂O₄ and ZnAl₂O₄, seven separations of O 1s from a metal's line, less the same in that metal's own oxide, were 92% (0.23 eV) off in r²SCAN, which misses that bar, though the sources themselves scatter by 0.1 to 0.3 eV. The shifts of metal–metal bonds in GaSe and InSe had the right sign and were 33% too small, but are too few for a test. No shift at a vacancy or a hydride was checked.", "summary_of": "XPS shifts", "density_g/cm³": 5.92, "cells": 6, "the O 1s shift of a hydroxyl's O at charge +2, with the hole, in eV": {"values": 6, "how_many_of_those_are_of_a_form_that": {"leaves a lasting rearrangement of the film": 1}, "mean": {"r²SCAN": 1.55, "LAK": 1.7, "HSE06": 1.6}, "standard_deviation": {"r²SCAN": 0.49, "LAK": 0.51, "HSE06": 0.49}, "least": {"r²SCAN": 0.83, "LAK": 0.97, "HSE06": 0.89}, "most": {"r²SCAN": 2.1, "LAK": 2.27, "HSE06": 2.15}}, "the O 1s shift of the most changed O within 4 Å at charge 0, with the hole, in eV": {"values": 6, "mean": {"r²SCAN": -0.39, "LAK": -0.37, "HSE06": -0.39}, "standard_deviation": {"r²SCAN": 0.33, "LAK": 0.36, "HSE06": 0.36}, "least": {"r²SCAN": -0.82, "LAK": -0.83, "HSE06": -0.84}, "most": {"r²SCAN": 0.13, "LAK": 0.19, "HSE06": 0.18}}, "the Zn 2p shift of the nearest metal to an H on metal at charge +2, with the hole, in eV": {"values": 5, "how_many_of_those_are_of_a_form_that": {"leaves a lasting rearrangement of the film": 1}, "mean": {"r²SCAN": 0.25, "LAK": 0.23, "HSE06": 0.26}, "standard_deviation": {"r²SCAN": 0.11, "LAK": 0.11, "HSE06": 0.13}, "least": {"r²SCAN": 0.12, "LAK": 0.11, "HSE06": 0.12}, "most": {"r²SCAN": 0.36, "LAK": 0.36, "HSE06": 0.39}}, "the Zn 2p shift of the nearest metal to an H on metal at charge 0, with the hole, in eV": {"values": 10, "mean": {"r²SCAN": 0.24, "LAK": 0.22, "HSE06": 0.25}, "standard_deviation": {"r²SCAN": 0.35, "LAK": 0.36, "HSE06": 0.36}, "least": {"r²SCAN": -0.22, "LAK": -0.25, "HSE06": -0.23}, "most": {"r²SCAN": 0.96, "LAK": 0.96, "HSE06": 0.99}}, "the change from the perfect film in the mean initial-state shift of the O other than a hydroxyl's within 4 Å of the defect at charge +2, in eV": {"values": 6, "how_many_of_those_are_of_a_form_that": {"leaves a lasting rearrangement of the film": 1}, "mean": {"r²SCAN": 0.1}, "standard_deviation": {"r²SCAN": 0.05}, "least": {"r²SCAN": 0.04}, "most": {"r²SCAN": 0.17}}, "the change from the perfect film in the mean initial-state shift of the O within 4 Å of the defect at charge 0, in eV": {"values": 6, "mean": {"r²SCAN": 0.0}, "standard_deviation": {"r²SCAN": 0.03}, "least": {"r²SCAN": -0.05}, "most": {"r²SCAN": 0.03}}, "the change from the perfect film in the number of the cell's O other than a hydroxyl's with an initial-state shift of over +0.8 eV at charge +2": {"values": 6, "how_many_of_those_are_of_a_form_that": {"leaves a lasting rearrangement of the film": 1}, "mean": {"r²SCAN": 0.33}, "standard_deviation": {"r²SCAN": 0.52}, "least": {"r²SCAN": 0.0}, "most": {"r²SCAN": 1.0}}, "the change from the perfect film in the number of the cell's O with an initial-state shift of over +0.8 eV at charge 0": {"values": 6, "mean": {"r²SCAN": 0.17}, "standard_deviation": {"r²SCAN": 0.41}, "least": {"r²SCAN": 0.0}, "most": {"r²SCAN": 1.0}}}